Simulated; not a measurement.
{"property": "core-level binding energies and their shifts (XPS)", "surface": "Ru(0001), with a full layer of H in fcc hollows", "species": "butanal (butanal), after a reaction on the surface. It has become C4H9O (with H from the slab, bonded to the surface's Ru). Within the slab 3 Ru–H bonds opened.", "structure_from": "r²SCAN+rVV10 in our DFT code relaxed it, after a search with a learned potential. That search was for the whole adsorbate and met this product on the way, so other products may lie lower, and the barrier to it wasn't calculated. In that functional it lies at -1.18 eV from the clean slab and the free adsorbate.", "series": ["Core levels of the products of the adsorption of aldehydes and ketones on Ru(0001), with a full layer of H in fcc hollows, changing the groups on the carbonyl", "Core levels of the products of the adsorption of butanal on Ru(0001), changing how the surface is ended"], "slab": "The slab was cut from the bulk crystal, with 4 atomic layers. The lowest 2 are held at the bulk's places. Here its cell has 64 Ru, 24 H, 4 C and O in all, on 1.01 nm², which makes 0.99 of the added species per nm².", "definition": "A binding energy is the energy that takes one electron out of that atom's core shell, with the other electrons relaxed and the nuclei held, as in the main line of an X-ray photoelectron spectrum (XPS). It counts from the Fermi level. For a shift from a gas, the clean face's work function is added. A shift is this line less the other, so that a positive one is a higher binding energy. Its initial-state part is the change in the depth of the shell's Kohn–Sham level without a hole, and its final-state part is the rest, which is negative where the hole is better screened. Satellites, multiplets and vibrations are left out.", "method": "Plane-wave PAW DFT in VASP 6.6.1, in r²SCAN, RPBE and PBEsol, all on that one structure, with a cutoff of 450 eV, real-space projectors, Gaussian smearing of 0.15 eV, a shifted 3×3 mesh, and the Coulomb kernel cut off across the vacuum. The PAW files are Ru, H, C and O. Each energy is the difference of two self-consistent total energies, with and without the hole (ΔSCF). The hole is spherical and has no spin, and the rest of the core is frozen. The runs have no spin. The electron goes to the Fermi level. Our own classical correction, for a charge and its mirror image with the calculated dipole, takes out the repulsion of the hole's periodic images. Charges are Bader's, from critic2, and count the hole's own. They're only a rough guide to a shift, since a hole makes its atom's basin swell, and the border between two atoms of one element moves easily. So a species' gain of Bader electrons overstates what the hole draws from the slab, most of all where its atom is bonded to the surface. A bond here is a distance within about 0.4 Å of the sum of two covalent radii.", "scale": "The calculation gives only differences, so each functional is made to match one measured line of each element, which no shift depends on: O 1s at 539.9 eV in H2O gas (as given by Ozaki et al., 2016); C 1s at 290.84 eV in CH4 gas (as given by Wang and Chong, 2025); Ru 3d5/2 at 280 eV from the Fermi level in ruthenium (as given by the X-Ray Data Booklet).", "known_errors": "Our lab check was on faces of metals, clean and with atoms or small molecules. r²SCAN missed 19 measured shifts of the substrate's own top atoms by 0.07 eV on average, or 20% of their mean size (RPBE by 0.06 eV and PBEsol by 0.06 eV), and by 0.1 at most, and had the right sign in 15 of the 15 of 0.2 eV or more. It missed 34 binding energies by 0.20 eV on average, or 0.05% (RPBE by 0.26 eV and PBEsol by 0.27 eV), and by 0.7 at most. In a change of those from one species or surface to another it missed by 0.29 eV, or 23% of the changes' mean size. That met our own marks. It had no case like this one, with such a species on this sort of substrate, so these values' errors may be larger. On the molecules by which we chose the PAW files, r²SCAN's shifts differed on average from those of all-electron PySCF, whose whole core relaxes, by 0.03 eV for O (2%; 8 molecules; 0.05 eV in the final-state part alone), 0.05 eV for C (1%; 10 molecules; 0.03 eV in the final-state part alone) and 0.34 eV for Ru (5%; 3 molecules; 0.07 eV in the final-state part alone). In tests on Al, Cu or Ru, a line moved by 0.02 eV on average and 0.07 at most with the holes twice as far apart, at the same coverage (6 holes, in PBEsol); by 0.01 eV on average and 0.02 at most with a finer k-mesh (6 holes, in PBEsol); by 0.04 eV on average and 0.14 at most with a cutoff of 600 eV and exact projectors (6 holes, in r²SCAN). At the top of a tall species the holes' distance moved one by 0.11 eV. No thicker slab of a metal was tested. No shift of a surface species from a free molecule was checked against measurements, and such a one also has the error of the face's vacuum level. The lines are for this coverage, and include the field of the species in the other cells. In three PBEsol tests outside metals, a quarter of the coverage moved a line by 0.14 to 0.37 eV, or 14 to 27% of the species' change to the vacuum level. A line also depends on its structure: bonds 0.02 Å shorter moved one molecule's Hf 4f by 0.22 eV.", "substrate": {"about": "Its own lines are of a hole in a supercell of 96 atoms of the bulk crystal, at the slab's calculated lattice. The scales' crystals have lattices of their own, so even a pure metal's line can differ a little from the one that sets its scale.", "binding_energy_eV": {"Ru 3d5/2": {"r²SCAN": 279.99, "RPBE": 280.0, "PBEsol": 279.99}}, "clean_face's_work_function_eV": {"r²SCAN": 5.0, "RPBE": 4.84, "PBEsol": 5.03}, "work_function_with_the_species_in_r²SCAN_eV": 4.35}, "lines": [{"line": "O 1s", "atom": "O1", "which_is": "O in C4H9O, bonded to C, and to 3 Ru of the surface", "atoms_like_it_with_itself": 1, "bond_lengths_ang": {"C": [1.44], "surface Ru": [2.12, 2.14, 2.17]}, "height_over_the_clean_face's_outermost_heavy_atom_ang": 1.5, "binding_energy_eV": {"r²SCAN": 531.21, "RPBE": 531.27, "PBEsol": 531.5}, "shifts": [{"from": "free butanal's O bonded to C", "eV": {"r²SCAN": -1.98, "RPBE": -2.04, "PBEsol": -1.76}, "initial-state_part_in_r²SCAN_eV": 2.14, "final-state_part_in_r²SCAN_eV": -4.12}], "in_r²SCAN": {"bader_charge_without_and_with_the_hole_e": [-1.04, -0.7], "species'_gain_of_bader_electrons_with_the_hole": 0.57, "correction_for_the_hole's_images_already_included_eV": -0.02}}, {"line": "C 1s", "atom": "C2", "which_is": "C in C4H9O, bonded to 2 H, O and C", "atoms_like_it_with_itself": 1, "bond_lengths_ang": {"H": [1.09, 1.1], "O": [1.44], "C": [1.51]}, "height_over_the_clean_face's_outermost_heavy_atom_ang": 2.9, "binding_energy_eV": {"r²SCAN": 285.88, "RPBE": 285.86, "PBEsol": 285.88}, "shifts": [{"from": "free butanal's C bonded to H, O and C", "eV": {"r²SCAN": -2.77, "RPBE": -2.74, "PBEsol": -2.68}, "initial-state_part_in_r²SCAN_eV": -0.09, "final-state_part_in_r²SCAN_eV": -2.68}], "in_r²SCAN": {"bader_charge_without_and_with_the_hole_e": [0.47, -0.61], "species'_gain_of_bader_electrons_with_the_hole": 0.44, "correction_for_the_hole's_images_already_included_eV": -0.09}}, {"line": "C 1s", "atom": "C3", "which_is": "C in C4H9O, bonded to 2 H and 2 C", "atoms_like_it_with_itself": 2, "bond_lengths_ang": {"H": [1.09, 1.1], "C": [1.52, 1.53]}, "height_over_the_clean_face's_outermost_heavy_atom_ang": 3.8, "doubt": "With a hole in every cell the work function is under 2 eV, so the species probably draws too many electrons. In one such test, putting the holes twice as far apart cut those by 30%, and the line by 0.11 eV.", "binding_energy_eV": {"r²SCAN": 284.63, "RPBE": 284.71, "PBEsol": 284.66}, "shifts": [{"from": "free butanal's C bonded to 2 H and 2 C (the one at 290.87 eV in r²SCAN, 1.52 and 1.52 Å from its heavy neighbours)", "eV": {"r²SCAN": -1.24, "RPBE": -1.27, "PBEsol": -1.24}, "initial-state_part_in_r²SCAN_eV": 0.41, "final-state_part_in_r²SCAN_eV": -1.65}], "in_r²SCAN": {"bader_charge_without_and_with_the_hole_e": [0.09, -1.06], "species'_gain_of_bader_electrons_with_the_hole": 0.26, "range_of_the_like_atoms'_initial-state_shifts_from_this_one_eV": [0.0, 0.23], "correction_for_the_hole's_images_already_included_eV": -0.29}}, {"line": "C 1s", "atom": "C4", "which_is": "C in C4H9O, bonded to 3 H and C", "atoms_like_it_with_itself": 1, "bond_lengths_ang": {"H": [1.09, 1.09, 1.09], "C": [1.52]}, "height_over_the_clean_face's_outermost_heavy_atom_ang": 4.2, "doubt": "With a hole in every cell the work function is under 2 eV, so the species probably draws too many electrons. In one such test, putting the holes twice as far apart cut those by 30%, and the line by 0.11 eV.", "binding_energy_eV": {"r²SCAN": 284.71, "RPBE": 284.9, "PBEsol": 284.76}, "shifts": [{"from": "free butanal's C bonded to 3 H and C", "eV": {"r²SCAN": -1.07, "RPBE": -1.01, "PBEsol": -1.03}, "initial-state_part_in_r²SCAN_eV": 0.35, "final-state_part_in_r²SCAN_eV": -1.42}], "in_r²SCAN": {"bader_charge_without_and_with_the_hole_e": [0.03, -1.1], "species'_gain_of_bader_electrons_with_the_hole": 0.24, "correction_for_the_hole's_images_already_included_eV": -0.39}}, {"line": "Ru 3d5/2", "atom": "Ru5", "which_is": "surface Ru bonded to 2 H and 9 Ru, and to O of the species", "atoms_like_it_with_itself": 3, "bond_lengths_ang": {"H": [1.87, 1.88], "Ru": "2.61 to 2.75", "species O": [2.14]}, "height_over_the_clean_face's_outermost_heavy_atom_ang": 0.0, "binding_energy_eV": {"r²SCAN": 279.98, "RPBE": 279.99, "PBEsol": 279.98}, "shifts": [{"from": "the substrate's own line", "eV": {"r²SCAN": -0.01, "RPBE": -0.01, "PBEsol": -0.02}, "initial-state_part_in_r²SCAN_eV": 0.05, "final-state_part_in_r²SCAN_eV": -0.06}], "in_r²SCAN": {"bader_charge_without_and_with_the_hole_e": [0.29, -0.03], "correction_for_the_hole's_images_already_included_eV": 0.0}}], "agreement_of_the_functionals": {"shifts_whose_sign_they_agree_on": 4, "shifts_whose_sign_they_disagree_on": 0, "other_shifts_within_0.1_eV_of_zero_in_one_or_more": 1, "their_mean_span": "0.10 eV, or 7% of the shifts' mean size"}, "clean_face's_top_atoms'_binding_energies_in_r²SCAN_eV": ["Ru bonded to 3 H and 9 Ru, 0.0 Å deep: 279.77", "Ru bonded to 12 Ru, 2.1 Å deep: 280.10"], "structure": {"about": "In Å, with z along the outward normal. The atoms with lines are numbered, and the rest of the species and the slab's nearest atoms follow.", "cell_ang": [[10.788, 0.0, 0.0], [-5.394, 9.343, 0.0], [0.0, 0.0, 22.0]], "atoms": ["O1 0.00 0.00 0.00", "C2 -0.19 -0.04 1.43", "C3 2.13 0.57 2.28", "C4 3.49 0.00 2.69", "Ru5 0.03 -1.52 -1.51", "H -0.47 0.97 1.74", "C 1.07 -0.52 2.13", "H 4.23 0.79 2.81", "H 3.86 -0.69 1.93", "H 3.42 -0.55 3.63", "H 1.79 1.30 3.02", "H 2.24 1.11 1.34", "H 0.79 -0.90 3.11", "H 1.47 -1.37 1.57", "H -1.03 -0.72 1.60", "H 1.38 -2.36 -0.53", "H -1.34 -2.35 -0.51", "Ru -1.28 0.75 -1.51", "Ru 1.34 0.76 -1.52", "H 2.75 -0.02 -0.54", "H -4.02 -6.98 -0.51", "Ru -1.33 -0.78 -3.64", "Ru 1.38 -0.78 -3.64", "Ru 0.02 -3.12 -3.61", "Ru 2.75 -1.57 -1.54", "Ru -2.69 -1.58 -1.53", "H -2.68 -0.01 -0.52", "H -6.72 -7.00 -0.52", "Ru 1.39 -3.91 -1.52", "Ru -1.33 -3.91 -1.52", "H 4.07 2.32 -0.49", "H 4.07 -2.34 -0.49", "H 5.43 -0.01 -0.47", "H 0.04 -4.67 -0.49", "Ru 4.09 0.77 -1.53", "Ru -5.36 -6.20 -1.53", "Ru -2.66 -6.21 -1.52"]}, "run_times": ["the ground state of a slab in VASP, in PBEsol and then RPBE and then r²SCAN (93 atoms): 1,304 s on 16 vCPUs (AMD EPYC).", "a core hole of a slab in VASP, in PBEsol and then RPBE and then r²SCAN, 5 runs (93 atoms): 967 to 3,019 s each on 16 vCPUs (AMD EPYC)."]}